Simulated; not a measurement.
{"material": "amorphous SiO₂/largely crystalline HfO₂ with an oxide layer of 50% Lu and 50% Yb", "family": "dipole layers between amorphous silica and largely crystalline hafnia", "design": {"dopant": "Lu", "codopant": "Yb", "share": 50}, "added_cations_1e14_per_cm2": {"Lu": 3.63, "Yb": 3.63}, "method": "Learned potentials made this structure. NEP89 quenched the two films, and PET-MAD relaxed them, and then, with every mass set to 25 u, melted the middle of the stack at 5000 K, held it at 3200 K for 4.5 ps, cooled it to 1400 K in 9 ps and then to 100 K, and relaxed it. r²SCAN in VASP at 420 eV (PAW, Γ point, dipole correction) then relaxed it for up to 12 steps, towards 0.12 eV/Å. Atoms tagged 0 stayed where the potentials put them, and those tagged 2 moved as one body. A threshold shift is the vacuum step of a blank, which is the same stack with a layer of HfO₂, less this stack's. The learned potential is poor for open 4f shells, so it melted Lu in place of Yb, and only the DFT relaxation tells the two apart. There Yb is trivalent, with its 4f electrons held in the core, so their levels are left out of the gap. Our DFT code has no PAW file of Eu, Gd or Yb with 4f in the core, so VASP calculated these cells. The undoped ones are our DFT code's.", "check_against_measurements": "This method missed its check: for six elements, differences between mean shifts were 0.32 V off, where 0.25 was allowed and predicting no change gives 0.44. That supports a large change's direction, and not its size. The other quantities are unchecked. No measured shift was compared for Lu. No measured shift was compared for Yb.", "limits": "There is no silicon channel, gate metal or fixed charge, and the layer was put at the interface by hand. The potentials have no explicit long-range electrostatics. PET-MAD's energies favour large dipoles more than r²SCAN's do, so it probably exaggerates differences between layers. The slab's free faces can set its gap. The melt's height is fixed by an assumed volume for each oxide, which the added thickness mostly repeats.", "note": "This is one small glass. Its step scatters from glass to glass by 0.6 to 1.2 V, depending on the layer, so only the mean of many is a prediction. A state's shares are of its weight inside VASP's PAW spheres, and another division would give other shares.", "zero_of_the_shifts": "The blank only adds HfO₂ to HfO₂, which should shift nothing, yet its vacuum step lies 0.26 ± 0.05 V from that of the stack with no layer, for an unknown cause. So the zero of these shifts is unsure by about that much, and those from the blank were mostly more negative than the measured ones.", "threshold_shift_of_all_cells_V": {"mean": -0.288, "standard_error": 0.083, "cells": 128, "mean_from_the_stack_with_no_layer": -0.023}, "r2SCAN": {"vacuum_step_hafnia_less_silica_eV": -1.308, "slab_gap_eV": 3.477, "highest_filled_state_shares": {"O": 0.92, "Si": 0.0, "Hf": 0.03, "Lu": 0.02, "Yb": 0.04}, "lowest_empty_state_shares": {"O": 0.15, "Si": 0.0, "Hf": 0.84, "Lu": 0.0, "Yb": 0.01}, "threshold_shift_V": -0.284, "largest_force_left_eV_per_angstrom": 0.318, "dopants": {"Lu": {"effective_coordination_number": 4.3, "oxygen_bond_angstrom": 2.142, "share_of_its_oxygens_on_Si": 0.5, "share_of_its_oxygens_on_Hf": 0.38}, "Yb": {"effective_coordination_number": 5.87, "oxygen_bond_angstrom": 2.235, "share_of_its_oxygens_on_Si": 0.24, "share_of_its_oxygens_on_Hf": 0.76}}, "Si_O_Si_bridges": 42, "oxygens_on_one_Si": 12, "O_O_bonds": 0}, "structure_from_the_learned_potentials": {"cell_angstrom": [10.5, 10.5, 29.0], "elements": "O O O Si O Si O Si O O O Si Si O Si O Si O O Si O O O Si Si O O O Si Si O Si O Si O Si O Si O Si O O Si O Si O O O O Si O O O O O O O O O O Si O Si O Si O O O O O Si O O O O O Hf O Hf Hf Hf Hf O O O O Hf O O Hf O O Hf O O Hf O O Hf O O O Hf O O O O Hf O Hf Hf O O O Hf O Hf O Hf O Hf O O Hf O O O O O O O O O O Hf Hf O Hf O Hf O O Hf O O Lu O O O O O O O Lu Yb O Lu Yb O Lu O O Yb Yb", "tags": "00010110010111000001011011011100011010101001101101001010110000110101000111112111221121212222221222112111212122122211121211122221211211212212211211111111111111111111", "positions_angstrom": [[5.747, 2.725, 7.782], [1.735, 3.892, 5.813], [0.318, 4.396, 7.959], [6.106, 3.149, 9.292], [6.294, 5.914, 7.642], [3.537, 4.283, 10.895], [2.392, 4.78, 9.842], [0.259, 4.372, 6.332], [9.318, 0.576, 5.551], [1.835, 7.151, 15.862], [5.131, 6.697, 5.546], [10.268, 8.585, 11.864], [0.817, 4.99, 9.418], [3.35, 1.52, 13.892], [8.843, 1.992, 6.211], [10.344, 5.91, 5.929], [7.461, 5.685, 8.744], [9.013, 8.357, 6.191], [1.593, 8.544, 7.915], [5.51, 8.988, 11.921], [6.5, 4.325, 5.591], [5.285, 8.88, 10.286], [9.811, 10.1, 12.328], [5.953, 2.95, 6.193], [1.354, 8.066, 9.427], [4.201, 9.059, 12.848], [3.918, 0.04, 8.778], [10.243, 4.451, 10.471], [7.622, 6.793, 11.614], [4.106, 8.908, 9.19], [9.634, 3.344, 5.722], [9.035, 6.769, 6.393], [1.346, 0.962, 8.584], [3.019, 1.747, 12.33], [6.471, 2.394, 13.038], [6.416, 5.857, 6.012], [0.293, 8.878, 10.331], [2.049, 9.017, 6.433], [6.713, 2.129, 10.464], [10.226, 0.905, 8.614], [4.319, 5.058, 12.04], [4.352, 7.884, 7.885], [3.193, 3.701, 6.541], [0.77, 6.596, 9.334], [0.401, 6.689, 16.463], [0.735, 9.336, 5.575], [2.835, 8.33, 10.041], [5.537, 5.332, 19.541], [9.304, 1.963, 7.78], [5.988, 1.4, 11.845], [8.743, 6.346, 7.966], [9.842, 10.011, 7.888], [0.554, 5.295, 17.421], [4.4, 3.028, 5.628], [9.038, 7.535, 11.836], [3.531, 5.275, 7.022], [4.767, 3.77, 9.89], [4.386, 1.332, 11.537], [7.236, 1.981, 5.876], [2.794, 10.474, 6.54], [9.833, 9.723, 6.288], [7.792, 6.409, 5.438], [10.452, 0.98, 11.776], [9.85, 2.248, 12.512], [3.943, 6.858, 6.648], [9.939, 1.177, 10.202], [7.516, 4.09, 9.061], [0.971, 8.185, 12.824], [2.828, 7.73, 5.835], [3.059, 2.506, 7.663], [2.815, 0.906, 7.893], [7.251, 6.569, 10.051], [9.153, 5.43, 19.443], [5.551, 0.131, 19.296], [7.675, 7.755, 17.842], [6.478, 7.714, 12.304], [0.361, 5.509, 23.132], [2.091, 2.746, 16.179], [0.553, 1.39, 16.21], [0.303, 1.277, 19.515], [2.112, 8.173, 22.027], [7.36, 5.51, 23.132], [1.652, 0.76, 12.074], [3.852, 2.649, 18.019], [7.362, 6.762, 21.548], [2.078, 2.697, 19.868], [9.11, 8.173, 22.03], [5.649, 2.653, 19.849], [7.359, 4.038, 21.744], [5.607, 2.922, 22.034], [0.36, 9.288, 21.744], [9.109, 4.362, 23.559], [7.362, 0.257, 23.138], [7.358, 1.511, 21.556], [0.223, 7.797, 17.789], [0.36, 0.256, 23.138], [5.615, 9.61, 23.559], [2.11, 4.36, 23.562], [2.139, 3.87, 18.113], [1.694, 10.399, 15.447], [7.363, 9.291, 21.741], [5.643, 7.802, 19.919], [7.284, 6.538, 19.4], [2.078, 0.161, 19.529], [5.605, 1.554, 23.51], [7.18, 5.204, 17.663], [2.108, 6.802, 23.5], [0.395, 6.502, 19.49], [5.61, 6.805, 23.502], [3.859, 5.509, 23.13], [5.573, 3.891, 18.08], [3.857, 4.036, 21.742], [9.108, 9.608, 23.562], [9.112, 1.552, 23.51], [3.911, 6.66, 19.418], [9.178, 7.933, 19.938], [5.632, 9.662, 17.268], [2.108, 1.55, 23.513], [9.058, 9.168, 18.326], [5.608, 4.364, 23.556], [3.843, 1.198, 19.451], [0.371, 2.638, 17.977], [3.704, 0.177, 17.432], [2.108, 2.919, 22.037], [0.36, 6.761, 21.547], [3.86, 6.762, 21.547], [2.113, 9.607, 23.557], [3.878, 8.014, 17.886], [9.113, 6.803, 23.504], [9.047, 2.641, 19.83], [2.056, 7.902, 19.84], [0.36, 1.509, 21.555], [5.41, 5.929, 14.87], [7.537, 4.32, 14.983], [9.108, 2.922, 22.036], [3.909, 1.707, 15.902], [3.857, 1.51, 21.555], [5.613, 8.173, 22.028], [7.541, 10.38, 17.742], [3.862, 0.257, 23.137], [3.865, 9.289, 21.743], [5.662, 0.576, 15.823], [7.319, 1.265, 19.384], [0.36, 4.036, 21.745], [6.436, 10.368, 12.067], [7.344, 6.382, 15.849], [5.74, 8.119, 16.079], [7.63, 5.262, 12.208], [9.078, 0.111, 19.767], [7.236, 2.593, 17.773], [9.294, 1.93, 15.712], [3.83, 5.245, 17.61], [2.095, 5.366, 19.532], [8.699, 3.52, 11.343], [7.221, 2.282, 15.366], [9.515, 6.68, 15.7], [3.99, 6.79, 16.047], [9.031, 3.893, 17.98], [2.631, 3.147, 11.691], [2.294, 9.566, 13.565], [5.201, 3.203, 15.934], [0.152, 0.01, 17.731], [5.903, 4.588, 13.453], [2.083, 9.221, 17.92]]}, "structure_after_r2SCAN": {"cell_angstrom": [10.5, 10.5, 29.0], "elements": "O O O Si O Si O Si O O O Si Si O Si O Si O O Si O O O Si Si O O O Si Si O Si O Si O Si O Si O Si O O Si O Si O O O O Si O O O O O O O O O O Si O Si O Si O O O O O Si O O O O O Hf O Hf Hf Hf Hf O O O O Hf O O Hf O O Hf O O Hf O O Hf O O O Hf O O O O Hf O Hf Hf O O O Hf O Hf O Hf O Hf O O Hf O O O O O O O O O O Hf Hf O Hf O Hf O O Hf O O Lu O O O O O O O Lu Yb O Lu Yb O Lu O O Yb Yb", "tags": "00010110010111000001011011011100011010101001101101001010110000110101000111112111221121212222221222112111212122122211121211122221211211212212211211111111111111111111", "positions_angstrom": [[5.747, 2.725, 7.782], [1.735, 3.892, 5.813], [0.318, 4.396, 7.959], [6.15, 3.118, 9.276], [6.294, 5.914, 7.642], [3.521, 4.221, 10.833], [2.417, 4.766, 9.771], [0.259, 4.372, 6.332], [9.318, 0.576, 5.551], [1.86, 7.608, 15.132], [5.131, 6.697, 5.546], [10.205, 8.531, 11.707], [0.828, 4.974, 9.411], [3.329, 1.33, 13.585], [8.843, 1.992, 6.211], [10.344, 5.91, 5.929], [7.461, 5.685, 8.744], [9.013, 8.357, 6.191], [1.593, 8.544, 7.915], [5.488, 8.888, 11.932], [6.5, 4.325, 5.591], [5.242, 8.819, 10.304], [9.828, 10.03, 12.297], [5.953, 2.95, 6.193], [1.317, 8.065, 9.412], [4.172, 8.859, 12.875], [3.918, 0.04, 8.778], [10.272, 4.4, 10.472], [7.589, 6.726, 11.552], [4.079, 8.903, 9.189], [9.634, 3.344, 5.722], [9.035, 6.769, 6.393], [1.346, 0.962, 8.584], [3.028, 1.552, 12.034], [6.592, 2.349, 12.782], [6.416, 5.857, 6.012], [0.169, 8.907, 10.177], [2.049, 9.017, 6.433], [6.755, 1.964, 10.293], [10.226, 0.905, 8.614], [4.177, 4.987, 12.062], [4.352, 7.884, 7.885], [3.193, 3.701, 6.541], [0.762, 6.582, 9.365], [0.429, 7.052, 15.763], [0.735, 9.336, 5.575], [2.787, 8.359, 10.041], [5.44, 5.648, 18.954], [9.304, 1.963, 7.78], [6.036, 1.29, 11.673], [8.743, 6.346, 7.966], [9.842, 10.011, 7.888], [0.648, 5.623, 16.607], [4.4, 3.028, 5.628], [8.983, 7.496, 11.717], [3.531, 5.275, 7.022], [4.857, 3.773, 9.94], [4.446, 1.202, 11.311], [7.236, 1.981, 5.876], [2.794, 10.474, 6.54], [9.833, 9.723, 6.288], [7.792, 6.409, 5.438], [10.502, 0.886, 11.7], [10.039, 2.185, 12.489], [3.943, 6.858, 6.648], [9.884, 1.163, 10.186], [7.516, 4.09, 9.061], [0.971, 8.007, 12.493], [2.828, 7.73, 5.835], [3.059, 2.506, 7.663], [2.815, 0.906, 7.893], [7.163, 6.599, 10.002], [9.163, 5.729, 18.631], [5.48, 0.472, 18.747], [7.714, 8.03, 17.193], [6.474, 7.629, 12.31], [0.287, 5.806, 22.452], [2.075, 2.946, 15.542], [0.528, 1.608, 15.612], [0.205, 1.636, 18.854], [2.038, 8.47, 21.347], [7.286, 5.806, 22.452], [1.674, 0.572, 11.809], [3.818, 2.964, 17.375], [7.288, 7.059, 20.868], [2.003, 3.026, 19.182], [9.036, 8.47, 21.35], [5.566, 2.988, 19.221], [7.285, 4.335, 21.064], [5.534, 3.219, 21.354], [0.286, 9.585, 21.064], [9.035, 4.658, 22.879], [7.288, 0.554, 22.458], [7.284, 1.808, 20.876], [0.211, 8.093, 17.123], [0.287, 0.553, 22.458], [5.541, 9.907, 22.879], [2.037, 4.656, 22.882], [2.082, 4.165, 17.402], [1.557, 10.457, 15.119], [7.289, 9.587, 21.061], [5.604, 8.132, 19.19], [7.252, 6.841, 18.755], [1.991, 0.509, 18.913], [5.532, 1.851, 22.83], [7.083, 5.537, 17.135], [2.035, 7.099, 22.82], [0.347, 6.789, 18.819], [5.536, 7.102, 22.822], [3.785, 5.806, 22.45], [5.5, 4.237, 17.505], [3.783, 4.333, 21.062], [9.034, 9.905, 22.882], [9.038, 1.849, 22.83], [3.828, 6.941, 18.749], [9.118, 8.215, 19.286], [5.557, 9.851, 16.838], [2.034, 1.846, 22.833], [9.02, 9.496, 17.723], [5.534, 4.661, 22.876], [3.759, 1.516, 18.822], [0.301, 2.966, 17.274], [3.659, 0.432, 16.93], [2.034, 3.216, 21.357], [0.286, 7.058, 20.867], [3.787, 7.059, 20.866], [2.039, 9.904, 22.877], [3.812, 8.297, 17.227], [9.039, 7.1, 22.824], [8.977, 2.944, 19.148], [2.002, 8.192, 19.188], [0.286, 1.806, 20.875], [5.565, 6.086, 14.575], [7.749, 4.382, 14.89], [9.034, 3.218, 21.356], [3.898, 1.893, 15.43], [3.784, 1.807, 20.875], [5.539, 8.47, 21.348], [7.461, 10.643, 17.193], [3.789, 0.554, 22.457], [3.791, 9.586, 21.063], [5.611, 0.754, 15.402], [7.258, 1.559, 18.782], [0.286, 4.333, 21.065], [6.415, 10.269, 12.062], [7.398, 6.744, 15.371], [5.775, 8.39, 15.557], [7.622, 5.183, 12.083], [9.011, 0.412, 19.171], [7.118, 2.87, 17.191], [9.226, 1.925, 15.209], [3.798, 5.549, 16.956], [2.03, 5.665, 18.832], [8.791, 3.447, 11.387], [7.194, 2.276, 15.045], [9.537, 7.059, 15.0], [4.059, 7.137, 15.387], [8.896, 4.188, 17.112], [2.638, 2.971, 11.447], [2.192, 9.287, 13.471], [5.16, 3.391, 15.205], [0.073, 0.324, 17.193], [5.849, 4.52, 13.363], [2.011, 9.548, 17.324]]}, "run_times": ["melt and quench of 2 cells with the learned potential PET-MAD, 64 runs (164 atoms): 2,031 to 5,452 s each on 4 vCPUs (AMD EPYC, Intel Xeon).", "r²SCAN relaxation in VASP, 128 runs (164 atoms): 2,058 to 8,592 s each on 16 vCPUs (AMD EPYC, Intel Xeon).", "HSE06 single point in VASP, 4 runs (164 atoms): 1,301 to 2,022 s each on 16 vCPUs (AMD EPYC, Intel Xeon)."]}